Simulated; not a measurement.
{"formula": "RbBr", "space_group": "Fm-3m", "property": "the electronic and static permittivities, Born charges and optical vibrations at Γ", "method": {"name": "the dielectric response, starting from the crystal as relaxed in PBE", "program": "our DFT code", "run_in": "PBE", "as_run": ["Our DFT code calculated the response to a field and the vibrations at Γ by perturbation theory in PBE, for the relaxed crystal."], "by_quantity": ["birefringence: PBE, of the electrons alone, at long wavelengths; in size", "refractive index: PBE, of the electrons alone, at long wavelengths"], "in_general": "Perturbation theory gives the electronic permittivity and, except in most magnets, the Born charges. Where it can't take the ground state's functional, another stands in. Harmonic vibrations give the ions' part. Against measurements, r²SCAN's electronic permittivity was typically 5% off (HSE06's 2%), at worst 31% high or 66% low, and the top frequency 3%. Across 120 crystals, r²SCAN's static permittivity was typically 4% off below 20, and 21% above. Our DFT code gives the electrons' response and force constants. A repeat uses VASP. Our own scripts take slopes where runs give only forces or Berry phases, impose symmetry and sum rules, find the modes, and apply Gonze and Lee's formulas."}, "notes": ["Our DFT code calculated the response to a field and the vibrations at Γ by perturbation theory in PBE, for the relaxed crystal."], "values": {"electronic_permittivity": 2.46, "static_permittivity": 5.7, "refractive_index": 1.568, "birefringence": 0, "lowest_optical_vibration_at_Γ_in_cm⁻¹": 76, "highest_vibration_at_Γ_without_the_longitudinal_shift_in_cm⁻¹": 76, "highest_vibration_at_Γ_with_the_longitudinal_shift_in_cm⁻¹": 116}, "structure": {"cell": {"a": 7.018}, "sites": [["Rb", "4a", 0, 0, 0], ["Br", "4b", 0.5, 0.5, 0.5]], "relaxed_in": "PBE", "starting_structure": "a measured one from the Crystallography Open Database"}, "notes_on_the_results": {"notes": ["Electronic permittivity ε∞, with the ions held: 2.46. Well below the gap and above the vibrations, the mean gives a refractive index of 1.568.", "Born charges in e, as means over directions: Rb +1.16, Br −1.16.", "Static permittivity, with the ions free and the cell held: 5.69. The ions' part comes from the vibration at 76 cm⁻¹, whose kinetic energy is 52% Br and 48% Rb.", "Optical vibrations at Γ, without the longitudinal shift, in cm⁻¹: 76* (×3). Those marked * are infrared-active. With the field that a long polar wave brings, the highest frequency in any direction is 116 cm⁻¹."]}, "run_times": {"this_calculation": ["Our DFT code, PBE DFPT Γ-point phonons, permittivity and Born charges with their ground state (2 atoms, 5×5×5 k-mesh, 6×6×6 k-mesh for the field's response in a reduced basis): 17 s on 4 vCPUs (Intel Xeon)."]}}